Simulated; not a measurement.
{"film": "amorphous In–Ga oxide (In:Ga = 1:2)", "defect": "one H in an oxygen vacancy", "series": "Single H atoms in oxygen vacancies in amorphous In–Ga oxide (In:Ga = 1:2), from site to site", "method": "Plane-wave PAW DFT in our DFT code, at the one k-point (¼, ¼, ¼) and at the film's own fixed lattice. r²SCAN found the structures, with the middle of a smooth cutoff at 330 eV in the searches and then at 540 eV. HSE06, DD-PBE0 and HISS are single points at those structures, at 510 eV. DD-PBE0 has 1/ε∞ = 0.284 of exact exchange, by the film's calculated ε∞, and HISS is a double range-separated hybrid. An even number of electrons was relaxed without spin, and then tested for a lower magnetic state in r²SCAN, but in the hybrids only at saddles with a narrow gap. \"HSE06, relaxed\" is no single point, but has each structure converged again in HSE06. At each charge DFT relaxed starting structures about the site, and for a full shell that stayed there a learned potential proposed more. The lowest form at the site was taken, which needn't be the lowest in the cell. Where hops were searched, it then settled, step by step, into any lower minimum that it reaches with its electrons kept, either over less than 0.2 eV or, if that minimum is no hop away, by a way no higher than its lowest hop. Values are for the settled form unless they say otherwise. Only forms with the H on metal were searched, and a hydroxyl beside trapped electrons may lie lower. Further electrons count as the defect's if a metal within 4.2 Å of the H has a good share of them, so their trap may be a new bond beside it. Some starts at −1 moved metals or an O by 1 to 3 Å to make room for one, and how fast such a form arises is unknown. The learned potential followed up only the first round of those starts, and only where that gave a new or lower form. A formation energy has the Fermi level at the conduction edge, counts O from ½O₂ and H from ½H₂ at rest, and has Kumagai and Oba's correction for a charge's images. A level (q/q′) is the Fermi level at which those charges tie. Levels are counted from the same method's conduction edge in the perfect cell, with its atoms at rest, so a negative one is in the gap and a positive one in the band. That edge is at Γ, from a 2×2×2 mesh. Electrons that spread over more than a quarter of the atoms are the band's, and give no value. Atoms' shares and charges, lengths and harmonic wavenumbers are r²SCAN's. A free energy adds the ideal gas and three modes for each atom that comes or goes, and no other change in the film's vibrations or edges. To see whether the glass itself had relaxed, each full shell's form was undone, with any missing O put back in the best of up to 25 holes. A form one hop away wasn't, and may include such a gain. It's the end of one of the lowest few hops, and others may end lower. In, Ga and Zn count as bonded to O within 2.65, 2.35 and 2.5 Å, and to H within 2.45, 2.2 and 2.25. A bond to O is broken or made if it passes that by 0.15 Å on both sides. Coordinates are in Å from the O, the vacant site, the H or the middle of two H.", "film's_making": "The film is modelled by 8 cubic, periodic and stoichiometric cells of 180 atoms, with no surface and no hydrogen of their own. A learned potential cooled each from a melt, at 10 K/ps from 1,900 to 700 K, at no pressure. r²SCAN relaxed the cells to zero pressure, though a cube keeps a shear stress of about 1 GPa, and aged them: it put a vacancy (neutral, and +2) or a proton at each O, or a hydride beside each metal atom, relaxed, undid that and relaxed again, and kept any form that was over 0.04 eV lower with no O–O or metal–metal bond. A wider search can still find lower ones. A sputtered or ALD film isn't made so, and its structure may differ.", "known_errors": "At 34 sites r²SCAN's search was repeated with twice the effort and another seed. Of their 60 forms, 49 kept their energy within 0.05 eV. Seven came out lower, by up to 0.4 eV (about 30% of r²SCAN's gap), and four higher, by up to 0.75. Forms in five compositions were relaxed again in cells eight times as large, in r²SCAN at the lower cutoff and with no new search. Some bare vacancies then gave their electrons to the band, and fell by 0.4 to 1.5 eV (30% of r²SCAN's gap or more), so the small cell can hold forms that a film wouldn't. They were all three neutral ones whose filled level lay within 0.3 eV of the conduction edge, three of 13 from there to 0.7, and seven of nine at +1 within 0.6, but none of 13 deeper forms. With electrons kept at the defect, 39 levels moved by 0.05 eV (root mean square; 4% of that gap), and 81 formation energies by 0.06, but 20 others, in which more than five atoms move over 0.5 Å, by 0.18 (15%). At the same structures, 16 r²SCAN levels differed in VASP by 0.04 eV, and 40 formation energies by 0.07 (root mean squares; 3 and 5% of the gap). From each method's conduction edge, 29 levels lay on average 0.57 eV higher in r²SCAN than in the RPA with G₀W₀'s edge, and 0.40 higher in HSE06 (19 and 14% of G₀W₀'s gap). DD-PBE0's and HISS's differed from the RPA's by 2 and 5% of it (root mean squares), though their gaps are 17% wider. Those tests were made before starts that rearrange the film were added at −1. With about twice the starts, that form's energy then stayed within 0.05 eV at 11 of 16 sites, fell at two, by up to 0.7 eV (about half of r²SCAN's gap), and rose at three, by up to 0.5. In cells eight times as large, 20 forms with two electrons trapped beside one H were relaxed again too. Five of the nine whose filled level lay over r²SCAN's conduction edge or within 0.3 eV of it gave them to the band, but none of 11 deeper ones. With their electrons kept, their levels moved by 0.05 eV (root mean square; 3% of r²SCAN's gap). ", "lab_check": "We found no measured thermodynamic level or formation energy of this defect in an amorphous film, so those and their trends with composition are unchecked. In crystalline ZnO, r²SCAN makes H on an O site a shallow donor, as is observed. Five of hydrogen's harmonic wavenumbers in crystalline ZnO and In₂O₃ were 5.3% from measured ones in r²SCAN (root mean square, with the stretches' anharmonicity taken out), which just misses our bar of 5%. This defect's two were 8% low and 5% high. HSE06's gap of amorphous InGaZnO₄ is 21% under measured ones, and DD-PBE0's and HISS's are 8 to 9% over.", "cell": {"atoms": "In24 Ga48 O108", "side_Å": 13.04, "film's_density_g/cm³": 5.82}, "site": "cell 5, site 73 (In2Ga), an O that was chosen at random, apart from its cell's others", "that_O_in_the_perfect_film": {"its_metals_(and_how_many_O_each_has)": "Ga at 1.83 Å (4 O), In at 2.06 Å (5 O), In at 2.15 Å (5 O)", "Bader_charge_e": -1.29, "electron's_potential_energy_over_the_mean_at_O_eV": -0.22, "atoms_within_3.5_Å_xyz": "O 0.00 0.00 0.00; Ga -0.47 0.14 -1.76; In -1.35 0.40 1.50; In 1.12 -1.82 0.22; O 2.30 -0.49 1.32; O -1.88 -1.15 -1.75; O 0.91 -0.53 -2.69; O -1.41 2.47 0.98; O -1.72 1.45 -2.33; O -0.03 0.48 3.21; O -2.46 -1.60 1.40; In 2.52 2.10 0.26; O 1.89 2.08 -1.80; O -3.20 1.04 -0.35; O 0.41 -3.03 -1.45; Ga 1.83 0.20 2.94"}, "cell's_gap_eV": {"r²SCAN": 1.83, "HSE06": 2.89, "DD-PBE0": 3.92, "HISS": 3.87, "HSE06, relaxed": 2.94}, "calculated_static_permittivity_in_the_correction": 12.8, "charges": [{"charge": "+1", "starting_structures": "29", "hydrogen_is": "H on metal", "hydrogen": [{"nearest_O_Å": 2.373, "its_metals": "Ga at 1.54 Å (3 O), Ga at 2.11 Å (5 O)", "Bader_charge_e": -0.43}], "has_settled_at_another_O_site": {"its_metals_(and_how_many_O_each_has)": "Ga at 1.82 Å (5 O), Ga at 1.97 Å (5 O), In at 2.09 Å (5 O)", "Bader_charge_e": -1.32, "electron's_potential_energy_over_the_mean_at_O_eV": 0.57}, "from_the_chosen_site_Å": 2.12, "film's_change": {"furthest_move": "O by 2.13 Å", "move_over_0.5_Å": "8 O, 2 Ga and 1 In", "bonds_broken": "1 In–O and 5 Ga–O", "bonds_made": "3 In–O and 3 Ga–O"}, "atoms_within_3.5_Å_xyz": "H 0.00 0.00 0.00; Ga 0.34 -1.50 -0.12; Ga 0.96 1.75 -0.68; Ga -2.02 1.05 0.49; O -2.04 0.10 -1.21; O 2.32 0.44 -0.54; O -0.70 2.34 0.00; O -1.15 0.75 2.22; O 0.67 -1.93 1.69; O -1.32 -2.54 -0.35; O -0.01 1.76 -2.41; O 1.26 -2.31 -1.41; In -1.26 -1.42 2.37; O -2.88 -0.70 1.01; Ga -1.25 0.45 -2.84; O 1.67 2.29 1.45; In 2.84 0.55 1.51; Ga -2.90 -1.53 -0.78", "H's_wavenumbers_cm⁻¹": [2006, 877, 625], "formation_energy_eV": {"r²SCAN": 2.95, "HSE06": 3.1, "DD-PBE0": 3.59, "HISS": 3.83, "HSE06, relaxed": 3.15}, "of_which_the_images'_correction_in_r²SCAN_eV": 0.09, "formation_energy_at_the_chosen_site,_before_it_settles_eV": {"r²SCAN": 3.31, "HSE06": 3.42, "DD-PBE0": 3.89, "HISS": 4.07, "HSE06, relaxed": 3.47}, "to_add_for_a_free_energy_eV": {"note": "Those two gases can't be in equilibrium together. In H₂, water sets a far lower potential for O, which wasn't calculated."}}, {"charge": "0", "starting_structures": "10, of which 5 gave electrons to the conduction band", "hydrogen_is": "H on metal", "hydrogen": [{"nearest_O_Å": 2.255, "its_metals": "Ga at 1.70 Å (4 O), In at 1.83 Å (4 O)", "Bader_charge_e": -0.43}], "trapped_electrons": {"of_the_highest_filled_level": "Ga with 3 O has 37% (and gains 0.55 e)"}, "from_the_chosen_site_Å": 2.44, "film's_change": {"furthest_move": "O by 1.21 Å", "move_over_0.5_Å": "4 O and 2 In", "bonds_broken": "1 In–O and 2 Ga–O", "bonds_made": "5 In–O"}, "trapped_electrons'_Kohn–Sham_level_eV": {"r²SCAN": -0.47, "HSE06": -1.02, "DD-PBE0": -1.95, "HISS": -1.64, "HSE06, relaxed": -1.12}, "formation_energy_eV": {"r²SCAN": 4.52, "HSE06": 4.48, "DD-PBE0": 4.53, "HISS": 4.85, "HSE06, relaxed": 4.48}}, {"charge": "−1", "starting_structures": "66, of which 18 gave electrons to the conduction band, 5 went to another place or bonding and 3 trapped their charge elsewhere in the film", "hydrogen_is": "H on metal", "hydrogen": [{"nearest_O_Å": 2.43, "its_metals": "Ga at 1.55 Å (3 O)", "Bader_charge_e": -0.43}], "trapped_electrons": {"of_the_highest_filled_level": "In with 4 O has 20% (and gains 0.63 e), In with 4 O has 17% (and gains 0.51 e)", "closest_of_those_metals": "In–In at 2.94 Å, against 3.57 in the perfect film"}, "from_the_chosen_site_Å": 1.42, "film's_change": {"furthest_move": "In by 0.66 Å", "move_over_0.5_Å": "1 In", "bonds_made": "2 In–O"}, "atoms_within_3.5_Å_xyz": "H 0.00 0.00 0.00; Ga -0.45 -0.87 -1.20; O -1.36 1.09 1.69; O 2.06 0.84 -1.18; Ga 0.78 2.20 -1.18; In -1.08 -1.11 2.14; Ga -2.25 1.45 0.04; O -1.85 0.20 -1.94; In 2.57 0.74 0.92; O 0.85 -1.73 -2.10; O -0.96 2.60 -0.67; O 1.38 2.60 0.79; O -1.76 -2.26 -1.05; O 2.21 -1.38 1.81; O -3.18 -0.16 0.18; In 0.91 -2.94 0.98", "H's_wavenumbers_cm⁻¹": [1951, 738, 653], "trapped_electrons'_Kohn–Sham_level_eV": {"r²SCAN": -0.62, "HSE06": -1.25, "DD-PBE0": -2.17, "HISS": -1.81, "HSE06, relaxed": -1.31}, "formation_energy_eV": {"r²SCAN": 4.1, "HSE06": 3.68, "DD-PBE0": 3.28, "HISS": 3.64, "HSE06, relaxed": 3.65}, "of_which_the_images'_correction_in_r²SCAN_eV": 0.08, "to_add_for_a_free_energy_eV": {"for its H, against 0.05 bar of H₂": {"100 °C": 0.32}, "note": "Those two gases can't be in equilibrium together. In H₂, water sets a far lower potential for O, which wasn't calculated."}}], "level_(+1/−1)_from_the_conduction_edge_eV": {"r²SCAN": 0.58, "HSE06": 0.29, "DD-PBE0": -0.15, "HISS": -0.1, "HSE06, relaxed": 0.25}, "stable_charge_at_the_conduction_edge,_before_any_hop": {"r²SCAN": "+1", "HSE06": "+1", "DD-PBE0": "−1", "HISS": "−1", "HSE06, relaxed": "+1"}, "those_methods_agree_on_it": false, "formation_energy_of_this_site's_vacancy_with_no_H,_before_any_settling_elsewhere,_by_charge_eV": {"+2": {"r²SCAN": 3.23, "HSE06": 3.59, "DD-PBE0": 4.54, "HISS": 4.79, "HSE06, relaxed": 3.67}, "0": {"r²SCAN": 3.34, "HSE06": 3.23, "DD-PBE0": 3.34, "HISS": 3.81, "HSE06, relaxed": 3.24}}, "energy_of_filling_it_from_H₂,_for_each_H,_with_electrons_at_the_conduction_edge_eV": {"from charge 0 to +1": {"r²SCAN": -0.03, "HSE06": 0.19, "DD-PBE0": 0.56, "HISS": 0.26, "HSE06, relaxed": 0.23}, "from charge +2 to +1": {"r²SCAN": 0.08, "HSE06": -0.17, "DD-PBE0": -0.65, "HISS": -0.72, "HSE06, relaxed": -0.2}}, "notes": ["At charge +1, it settled outside the places or the bonding that were searched, and the values are for where it went.", "At charge 0, in r²SCAN, the highest filled level lies over the conduction edge or within 0.6 eV of it, so in a larger cell the band may take its electrons.", "At charge −1, a start whose charge was trapped further off, and so doesn't count as this defect's, lay 0.1 eV lower in the search.", "At charge −1, a start in which the vacancy or its H went to another place or bonding lay 0.1 eV lower in the search."], "note_on_the_runs": "A run of rough relaxations has up to four, with the time of all and the steps of the longest.", "run_times": ["rough r²SCAN relaxations of a search, in our DFT code, 52 runs (180 atoms): 89 to 2,497 s each on 4 vCPUs (AMD EPYC, Intel Xeon).", "relaxations with a learned potential, and not DFT, 2 runs (180 atoms): 7 to 8 s each on one shared H100.", "r²SCAN relaxation and single point, in our DFT code, 5 runs (180 atoms): 175 to 1,431 s each on 8 vCPUs (AMD EPYC, Intel Xeon).", "single points in HSE06, DD-PBE0, HISS, with the search for lower states, in our DFT code, 5 runs (180 atoms): 40 to 133 s each on one H100.", "HSE06 relaxation and single point, in our DFT code, 5 runs (180 atoms): 23 to 76 s each on one H100.", "r²SCAN force constants by finite differences, in our DFT code, 3 runs (180 atoms): 197 to 324 s each on 8 vCPUs (AMD EPYC, Intel Xeon).", "the molecule O₂ in each method, in our DFT code (2 atoms): 44 s on one H200.", "the molecule H₂ in each method, in our DFT code (2 atoms): 43 s on one H200.", "single points in r²SCAN, HSE06, DD-PBE0, HISS, with the search for lower states, in our DFT code (180 atoms): 138 s on one H100.", "single points in HSE06, with the search for lower states, in our DFT code (180 atoms): 41 s on one H100."]}